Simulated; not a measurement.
{"formula": "Zr2Ni2InSb", "space_group": "Pm", "property": "band gap", "method": {"name": "HSE06, without phonons or spin–orbit coupling, but for the values that name the coupling", "program": "dft", "known_error": "In our tests on eight compounds of Cr, Fe, Co or Ni without moments, HSE06's gap was always wider than the measured one, by 0.5 to 2.3 eV, about as much as it lay above plain r²SCAN's."}, "notes": ["The change that spin–orbit coupling makes to the gap is from HSE06 made self-consistent with it."], "caution": "The crystal's structure or ground state is in some doubt; see the notes after the results.", "structure": {"cell": {"a": 10.586, "b": 4.327, "c": 10.586, "beta": 109.49}, "sites": [["Zr", "1a", 0, 0, 0], ["Zr", "1a", 0.2359, 0, 0.7529], ["Zr", "1a", 0.4903, 0, 0.4993], ["Zr", "1a", 0.7424, 0, 0.2448], ["Zr", "1b", 0.1195, 0.5, 0.3766], ["Zr", "1b", 0.3633, 0.5, 0.1222], ["Zr", "1b", 0.6144, 0.5, 0.8781], ["Zr", "1b", 0.8707, 0.5, 0.6198], ["Ni", "1a", 0.2496, 0, 0.5067], ["Ni", "1a", 0.4988, 0, 0.257], ["Ni", "1a", 0.7463, 0, 0.9983], ["Ni", "1a", 0.9857, 0, 0.7461], ["Ni", "1b", 0.1152, 0.5, 0.1258], ["Ni", "1b", 0.3673, 0.5, 0.872], ["Ni", "1b", 0.6157, 0.5, 0.6239], ["Ni", "1b", 0.8617, 0.5, 0.3655], ["In", "1a", 0.2433, 0, 0.2517], ["In", "1a", 0.49, 0, 0.0003], ["In", "1a", 0.9923, 0, 0.4958], ["In", "1b", 0.1145, 0.5, 0.8731], ["Sb", "1a", 0.744, 0, 0.7498], ["Sb", "1b", 0.366, 0.5, 0.6285], ["Sb", "1b", 0.6173, 0.5, 0.3726], ["Sb", "1b", 0.8713, 0.5, 0.1226]], "relaxed_in": "r²SCAN", "starting_structure": "a calculated one from the Open Quantum Materials Database"}, "values": {"band_gap_eV": 0.35, "gap_type": "direct", "valence_top_at": "Γ", "conduction_bottom_at": "Γ", "least_direct_gap_eV": 0.35, "band_gap_with_spin_orbit_eV": 0.35, "least_direct_gap_with_spin_orbit_eV": 0.35}, "ground_state": {"method": "r²SCAN", "program": "dft", "energy_above_hull_meV_per_atom": 18, "band_gap_eV": 0.35, "band_gap_with_spin_orbit_eV": 0.35, "magnetic_order": "none"}, "notes_on_the_results": {"notes": ["The coupling changes the ground state's gap by at most a third, and on average narrows its direct gaps by under a third of the least one, so the bands are taken not to be inverted by it.", "The remaining notes are on the crystal's structure and ground state.", "The crystal lies 18 meV per atom above another structure of this formula, one from OQMD in space group I-42d.", "The ground state's band edges weren't searched for again with spin–orbit coupling, so its gap with that may be too wide."]}, "run_times": {"this_property": ["HSE06 single point with band energies, 2 runs (24 atoms, bands at 6 k-points): 56 s (20 k-points) and 1.8 min (48 k-points) on 32 vCPUs (Intel Xeon).", "HSE06 single point with band energies (24 atoms, 12 k-points, bands at 8 k-points): 2.5 min on 16 vCPUs (Intel Xeon).", "HSE06+SOC single point (24 atoms, 20 k-points): 9.3 min on 32 vCPUs (Intel Xeon).", "Together these used 7.0 vCPU-hours."]}}